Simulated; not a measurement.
{"formula": "CuHg2GaS4", "space_group": "I-4", "property": "lattice thermal conductivity", "of": {"temperature_K": 300}, "method": {"name": "the phonons' Boltzmann equation with three-phonon, four-phonon and isotope scattering, and wave-like tunnelling between branches, on forces from r²SCAN", "program": "The DFT code, phono3py 4.13 and FourPhonon 1.3, with our own scripts for the force constants", "known_error": "In our test of r²SCAN near 300 K on 44 crystals that are bonded in three dimensions, it lay typically 13% above single crystals' measured values and 50% above polycrystals', and one in ten was off by a factor of 2."}, "notes": ["The crystal is taken as perfectly ordered, and any mixing of its elements on one kind of site, as in a solid solution, would usually lower the conductivity, and greatly if their masses differ widely.", "The conductivity is a mean over directions, for the perfect lattice as it is at 0 K, whether or not that survives to this temperature.", "The force constants were fitted to the forces in 178 randomly displaced supercells, without the long-range forces of Born charges, for which the crystal's gap in r²SCAN is too narrow.", "The strongest bonds set the cubic forces' share, which says little of a loosely held atom.", "The carriers' medians are weighted by the heat that each mode carries, and that of the free path needn't be the product of the other two. These medians follow whichever modes still carry the heat, so more scattering can raise them.", "Branches are counted from the lowest at each wavevector.", "The phonons' mesh has 1,210 wavevectors, and a listed mode's share of the heat is that of all its equivalent wavevectors together. The modes nearest Γ also stand for the longer waves that the mesh misses, so their shares, and those of the lowest frequencies, depend on the mesh. The four-phonon rates are sampled at random, so the lifetime and share of a mode that is scattered mostly that way can be far off.", "Tunnelling between branches is in the conductivity, and is left out of the shares of the heat and of the medians.", "The grains' walls are taken to scatter every phonon. The values by axis within one grain have the bulk crystal's tunnelling.", "An element's sites are numbered in the order in which the structure lists them.", "Wavevectors q are in the reciprocal axes of the conventional cell.", "The values leave out spin–orbit coupling.", "The remaining notes are on the crystal's structure and ground state.", "r²SCAN puts Cu's and Ag's filled d levels too high, so such a compound's gap is typically 0.6 to 1.1 eV too narrow, and can close."], "caution": "Some of these results are doubtful; see the notes after them.", "structure": {"cell": {"a": 5.661, "c": 10.972}, "sites": [["Cu", "2a", 0, 0, 0], ["Hg", "2b", 0, 0, 0.5], ["Hg", "2c", 0, 0.5, 0.25], ["Ga", "2d", 0, 0.5, 0.75], ["S", "8g", 0.2075, 0.2506, 0.8758]], "relaxed_in": "r²SCAN", "starting_structure": "a calculated one from the Alexandria database"}, "values": {"conductivity_W_per_m_K": 0.93, "isotopically_pure_conductivity_W_per_m_K": 0.94, "conductivity_in_100_nm_grains_W_per_m_K": 0.66, "conductivity_by_axis_within_one_100_nm_grain_W_per_m_K": {"a": 0.7, "b": 0.7, "c": 0.57}, "frequency_below_which_heat_is_carried_in_100_nm_grains_cm-1": {"50%": 36, "90%": 105}, "percent_of_heat_by_the_lowest_three_branches_in_100_nm_grains": 51, "lattice_thermal_diffusivity_mm2_per_s": 0.54, "isochoric_heat_capacity_MJ_per_m3_K": 1.74, "heat_carriers": {"median_free_path_nm": 30, "median_speed_km_per_s": 1.6, "median_lifetime_ps": 15, "percent_of_heat_capacity_that_carries_half_the_heat": 0.29}, "frequency_below_which_heat_is_carried_cm-1": {"50%": 21, "90%": 95}, "percent_of_heat_by_frequency_cm-1": {"0 to 20": 43, "20 to 40": 25, "40 to 60": 15, "60 to 80": 3, "80 to 100": 6, "100 to 120": 3, "120 to 140": 1, "over 140": 5}, "percent_of_heat_by_branch": {"1": 29, "2": 26, "3": 11, "4": 5, "5": 6, "6": 5, "7 to 24": 18}, "modes_that_carry_the_most_heat": [{"branch": 1, "at": "q = (1/11, 0, 0)", "equivalent_wavevectors": 4, "frequency_cm-1": 11, "speed_km_per_s": 2.0, "lifetime_ps": 93, "percent_of_heat": 6.3}, {"branch": 2, "at": "q = (1/11, 0, 0)", "equivalent_wavevectors": 4, "frequency_cm-1": 12, "speed_km_per_s": 2.0, "lifetime_ps": 85, "percent_of_heat": 5.5}, {"branch": 2, "at": "q = (0, 0, 1/5)", "equivalent_wavevectors": 2, "frequency_cm-1": 13, "speed_km_per_s": 2.0, "lifetime_ps": 120, "percent_of_heat": 4.9}, {"branch": 1, "at": "q = (0, 0, 1/5)", "equivalent_wavevectors": 2, "frequency_cm-1": 13, "speed_km_per_s": 2.0, "lifetime_ps": 120, "percent_of_heat": 4.9}, {"branch": 1, "at": "q = (1/11, 1/11, 0)", "equivalent_wavevectors": 4, "frequency_cm-1": 11, "speed_km_per_s": 1.5, "lifetime_ps": 130, "percent_of_heat": 4.1}, {"branch": 2, "at": "q = (1/11, 0, 1/5)", "equivalent_wavevectors": 8, "frequency_cm-1": 18, "speed_km_per_s": 1.9, "lifetime_ps": 36, "percent_of_heat": 4.1}, {"branch": 1, "at": "q = (1/11, 0, 1/5)", "equivalent_wavevectors": 8, "frequency_cm-1": 11, "speed_km_per_s": 1.3, "lifetime_ps": 75, "percent_of_heat": 3.9}, {"branch": 3, "at": "q = (1/11, 0, 0)", "equivalent_wavevectors": 4, "frequency_cm-1": 20, "speed_km_per_s": 3.7, "lifetime_ps": 17, "percent_of_heat": 3.7}], "heat_capacity_weighted_anharmonic_linewidth_percent_of_frequency": 3.7, "cubic_forces_at_classical_thermal_displacements_percent_of_harmonic": 24, "four_phonon_percent_of_heat_carrying_phonons_scattering": 33, "tunnelling_percent_of_conductivity": 11}, "ground_state": {"method": "r²SCAN", "program": "dft", "energy_above_hull_meV_per_atom": 17, "magnetic_order": "none"}, "notes_on_the_results": {"notes": ["The conductivity is the same in every direction, to within 0.1%.", "The conductivity would be 72% higher without four-phonon scattering, and unchanged in the relaxation-time approximation. The rise without four-phonon scattering is more than those collisions' share suggests, partly since it rests on modes with little other scattering, which are sampled coarsely.", "Our own correction for the longest sound waves, which phono3py's mesh samples poorly, gives 16% of the conductivity.", "Tunnelling isn't calculated again for the mean values without four-phonon scattering, with one isotope of each element and in grains, but is held at 0.10 W/(m K).", "By the fitted force constants, the lowest optical mode at Γ is 36 cm⁻¹, moving the atoms mostly perpendicular to c, with 88% of its kinetic energy on Hg (47% on Hg2 and 41% on Hg1); and the lowest mode of the waves that double the cell, at q = (1/2, 1/2, 0), is 26 cm⁻¹, with 92% of its kinetic energy on Hg (49% on Hg1 and 44% on Hg2). Under 40 cm⁻¹ the fit can be off by tens of cm⁻¹, and can hide a weak instability.", "A separate calculation of its harmonic spectrum, by frozen waves, found no imaginary mode at its own wavevectors."]}, "run_times": {"this_property": ["Drawing of randomly displaced supercells: 2 s on 4 vCPUs (AMD EPYC).", "r²SCAN single point, 182 runs: from 11 s (24 atoms, 32 k-points) to 43 s (40 atoms, 60 k-points) on 16 vCPUs (AMD EPYC), summing to 65 min.", "phono3py and FourPhonon, phonon Boltzmann transport with three-phonon scattering and randomly sampled four-phonon processes, after a fit of force constants to given forces (8 atoms, 1,210 three-phonon q-points): 2.4 min on 16 vCPUs (Intel Xeon).", "Together these used 18 vCPU-hours."]}}